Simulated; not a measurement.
{"formula": "HoNi4Cd", "space_group": "F-43m", "property": "Bader charges", "method": {"name": "r²SCAN, with Bader's analysis of the density", "program": "our DFT code", "known_error": "In our tests on ten compounds of lanthanides with 4f in the core, our DFT code's charge on the lanthanide was 0.03 to 0.08 e higher than VASP's, and no other element's differed by more."}, "notes": ["A Bader charge is not an oxidation state: in a salt it's usually smaller, and in an alloy it also counts how the atoms share the space.", "Our own script averages the atoms' charges, and gives any maximum of the density on a bond between two like atoms of a non-metal or metalloid to those atoms.", "Electrons between the atoms, as in an electride, count as an atom's unless the density has a maximum there.", "The remaining notes are on the crystal's structure and ground state.", "Ho is calculated as trivalent, with its 4f electrons held in the core, so their moment and levels are left out. Its PAW file is pslibrary's, regenerated with an added f projector that was set by agreement with VASP."], "caution": "The crystal's structure or ground state is in some doubt; see the notes after the results.", "values": {"mean_charges_e": {"Ho": 1.51, "Ni": -0.4, "Cd": 0.09}, "mean_basin_volumes_Å3": {"Ho": 14.2, "Ni": 13.2, "Cd": 16.7}}, "structure": {"cell": {"a": 6.939}, "sites": [["Ho", "4a", 0, 0, 0], ["Ni", "16e", 0.624, 0.624, 0.624], ["Cd", "4c", 0.25, 0.25, 0.25]], "relaxed_in": "r²SCAN", "starting_structure": "a calculated one from the Materials Project"}, "ground_state": {"method": "r²SCAN", "program": "our DFT code", "energy_above_hull_meV_per_atom": 0, "magnetic_order_without_4f_moments": "ferromagnetic", "kind_of_order_is_decided_in_this_method": false}, "notes_on_the_results": {"notes": ["The remaining notes are on the crystal's structure and ground state.", "The magnetic order is undecided, since the lowest states are too close to rank with confidence. DFT often gives a metal weak moments, outside its 4f shells, that the real one lacks, so this one's may not be real."]}, "run_times": {"this_property": ["Our DFT code, r²SCAN single point with Bader charges (6 atoms, 1,024 k-points, spin-polarised): 62 s on 4 vCPUs (AMD EPYC)."]}}